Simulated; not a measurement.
{"formula": "CaCrNb2N4", "space_group": "Cmcm", "property": "band gap", "method": {"name": "HSE06, without phonons or spin–orbit coupling", "program": "dft", "known_error": "In our tests HSE06 left no gap in two magnets that are measured to have one of about 1 eV or more."}, "notes": ["The calculation keeps the crystal's symmetry, so it could miss a gap that needs orbitals or charges to order, or atoms to pair.", "The remaining notes are on the crystal's structure and ground state.", "r²SCAN can give a metal moments that are too large, or that the real one lacks, and can choose the wrong order."], "caution": "The crystal's structure or ground state is in some doubt; see the notes after the results.", "values": {"band_gap_eV": 0.0}, "structure": {"cell": {"a": 3.132, "b": 10.771, "c": 10.852}, "sites": [["Ca", "4c", 0, 0.1047, 0.25], ["Cr", "4c", 0, 0.8393, 0.25], ["Nb", "8f", 0, 0.3691, 0.0431], ["N", "4a", 0, 0, 0], ["N", "4c", 0, 0.4343, 0.25], ["N", "8f", 0, 0.2694, 0.6157]], "relaxed_in": "r²SCAN", "starting_structure": "a calculated one from the Alexandria database"}, "ground_state": {"method": "r²SCAN", "program": "dft", "energy_above_hull_meV_per_atom": 117, "band_gap_eV": 0.0, "magnetic_order": "antiferromagnetic"}, "notes_on_the_results": {"notes": ["The remaining notes are on the crystal's structure and ground state.", "Without a U, r²SCAN may turn an insulating nitride with moments into a metal: in our tests HSE06 opened a gap of over 0.3 eV in 12 of 40 such metals."]}, "run_times": {"this_property": ["HSE06 single point with band energies, 2 runs (32 atoms, 48 k-points, bands at 8 k-points, spin-polarised): 3.1 to 4.2 min each on 32 vCPUs (Intel Xeon).", "PBEsol+U single point, 4 runs (32 atoms, 6 k-points, spin-polarised): 15 to 17 s each on 4 vCPUs (Intel Xeon), summing to 64 s.", "PBEsol+U search for the lowest filling of the orbitals (32 atoms, 6 k-points, spin-polarised, light settings): 1.8 min on 4 vCPUs (Intel Xeon).", "Together these used 4.1 vCPU-hours."]}}